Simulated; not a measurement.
{"defect": "interstitial O", "place": "2.4 Å into the Si from interface 1, Si(001) under SiO₂", "stack": "SiO₂ on Si(001) (model 2)", "series": ["interstitial O in a stack of SiO₂ on Si(001) (model 2), by its depth at interface 1, Si(001) under SiO₂"], "model": "The clean cell has 257 atoms and is 12.2 × 12.2 Å in the plane. It repeats 18 Å of Si and 12 Å of amorphous SiO₂, with no vacuum. In the plane the Si has r²SCAN's lattice constant (a = 5.444 Å). The film is one small, fully bonded network of about 2.2 g/cm³, which stands in for the glass. The channel's atoms with one, two and three bonds to O number 5, 4 and 3 at interface 1, and 3, 4 and 5 at interface 2. The cell is one of 48 networks that were annealed by switching bonds under a model of springs, with six H atoms on chosen sorts of site. The learned potential PET-MAD relaxed the lowest, and r²SCAN chose among eight for a low energy, a clean gap, a small field in the channel and a usual density. The cell was aged until 47 anneals and pushes with PET-MAD proposed nothing that r²SCAN put 0.01 eV lower. r²SCAN then relaxed its atoms and its period. A real interface has many local structures, and this is only one.", "method": "Plane-wave PAW DFT in our DFT code, with waves that fade out about a cutoff of 510 eV and end at 561, the one k-point (¼, ¼, ¼) and 0.01 eV of Gaussian smearing. The meta-GGA r²SCAN and the screened hybrid HSE06 each relaxed all the atoms, at a fixed lattice. The learned potential PET-MAD, which knows no charge, relaxed 72 starts near this site and proposed 26 forms. Rough neutral single points, and then the relaxed states' orbitals, suggested which charges could be stable with the Fermi level between about -0.2 and 1.4 eV on HSE06's scale below. No charge past ±4 was tried, nor past ±2 in a cell that differs from the clean one only by an O atom or an added H. r²SCAN relaxed the likeliest forms, and some that were built by rule, with the charge +1, 0 or −2. In each charge that it held, it also relaxed any new form among the lowest two that another learned potential found from those forms and 32 or more distortions. That search had two rounds, whose starts and forms are counted together, repeats included. The second had more and other distortions, and handed up to twice as many forms to r²SCAN. HSE06 relaxed the lowest of them and further starts, with the charge +1 or 0. Each charge's lowest state was then solved again, in every functional, with a free spin and a search for lower electronic states. A charge counts only if it stays at the defect. Its periodic images are removed by this study's own solution of Komsa and Pasquarello's model, with a Gaussian charge and a fitted dipole between layers of calculated permittivity, lined up at the far atoms. As a check, HSE06 relaxed each state again in a cell of twice the area, without that search. A layer's band edges are calculated apart, in the same functional on a k-mesh, and lined up by the potential at its inner atoms. They are the bulk material's, and lack a thin layer's confinement, though a monolayer's are those of the lone sheet. A crystal's have r²SCAN's shift from spin–orbit coupling, which nothing else has, and a glass's lie in the tails of its bands. No energy has vibrations or temperature.", "known_errors": "Against 10 measured levels of dangling bonds at Si and SiC under SiO₂, HSE06 was 0.58 eV off on average (28% of the gap). That failed our check, as it did no better between like cases than predicting no change. On Si its +1/0 levels were on average 0.31 eV too low (28%), and its 0/−1 levels 0.13 eV too high (12%). On SiC those of a C adatom over a second-layer C, which may not be the measured centre, were 2.01 eV too high (62%). Against 46 measured levels of main-group defects in bulk crystals, placed in the middle of such stacks' channels, HSE06 gave a value for 43, and was 0.13 eV off on average (7% of the gap). That missed our marks, but beat predicting no change between like cases. Against 24 measured levels of transition metals placed likewise, HSE06 was 0.18 eV off on average (13% of the gap). That passed our check. Against 9 measured levels in insulators, which are less surely assigned, HSE06 gave a value for 7, and was 0.54 eV off on average (8% of the insulator's calculated gap), mostly too low. That missed our marks, but beat predicting no change between like cases. Against 36 measured valence offsets at insulators, HSE06 was 0.73 eV off on average (36% of their size), mostly too low. That missed our marks, but beat predicting no change between like cases. HSE06's isotropic hyperfine couplings were a median of 22% from 9 measured ones. That missed our marks, but beat predicting no change between like cases. This stack's HSE06 barrier for holes from Si into amorphous SiO₂, as a mean over its interfaces, is 0.73 eV (16%) under the median of 4 laboratories' measurements. This stack's HSE06 barrier for electrons from the valence edge of Si into amorphous SiO₂, as a mean over its interfaces, is 0.51 eV (12%) under the median of 2 laboratories' measurements. A 4×4 k-mesh moved r²SCAN's formation energies of seven defects by up to 0.03 eV (about 1%) in a stack on Si that is 12 Å wide, and a Si vacancy's by 0.18 eV (about 5%) in one of 11 Å. The search for forms had one round unless the method says two, and it can miss a lower one, above all in a glass. After one round, a harder search put some charge over 0.1 eV lower in r²SCAN in 18 of 70 random defects, by 0.55 eV on average (19% of those formation energies) and up to 1.3. After two, a third round did so in 8 of 50 others, by 0.47 eV on average (23% of those formation energies) and up to 1.0. A state with fewer than two unpaired electrons had our DFT code's light search for lower electronic states, and its standard one lowered none of 180 such states. In 139 defects, VASP's r²SCAN levels on the same structures differed by 0.02 eV on average (0.8% of the first layer's HSE06 gap).", "notes": ["None of the other charges that were tried gave HSE06 a deep level in that range. This cell can't show a shallow level."], "conventions": "Edges, levels and orbitals count from each functional's own valence edge of Si, where that layer comes nearest to the defect. A formation energy has the Fermi level there, and exchanges atoms with O₂ molecules. Atoms keep their numbers in the clean stack. The near atoms' places count from the defect's centre, with z across the layers. Each is at its periodic image nearest that, so a bond may cross the cell's edge. An IAO charge is an atom's charge in our DFT code's intrinsic atomic orbitals.", "band_edges_eV": {"HSE06": {"Si": {"valence": 0.0, "conduction": 1.13}, "amorphous SiO₂": {"valence": -3.76, "conduction": 3.71}}, "HISS": {"Si": {"valence": 0.0, "conduction": 1.41}, "amorphous SiO₂": {"valence": -4.24, "conduction": 4.31}}, "TASK": {"Si": {"valence": 0.0, "conduction": 1.0}, "amorphous SiO₂": {"valence": -3.48, "conduction": 5.02}}, "r²SCAN": {"Si": {"valence": 0.0, "conduction": 0.76}, "amorphous SiO₂": {"valence": -3.16, "conduction": 3.2}}, "G₀W₀ from HSE06, in the bulk crystal, on HSE06's scale, with no like correction to the defect's levels": {"known_error": "G₀W₀'s edges aren't shown to be better than the hybrids'. It has no vertex terms or vibrations, its gap of Si is 1.41 eV, or 26% over the 1.12 measured at room temperature, and a start from r²SCAN made seven crystals' gaps 6 to 15% narrower.", "Si": {"valence": -0.55, "conduction": 0.86}}}, "lowest held charges as the Fermi level rises through the gap of Si": {"HSE06": ["0"], "HISS": ["0"], "TASK": ["0"], "r²SCAN": ["0"]}, "charge_states": [{"charge": "0", "formation_energy_eV": {"HSE06": -2.88, "HISS": -3.16, "r²SCAN": -3.04}, "in_HSE06": {"net_spin_moment_mu_B": 0, "atoms": [{"atom": "O258", "bonds_angstrom": {"Si114": 1.646, "Si168": 1.656}, "bond_angles_degrees": [139.2], "iao_charge": -0.91}, {"atom": "Si114", "bonds_angstrom": {"O258": 1.646, "Si102": 2.3, "Si104": 2.303, "Si128": 2.338}, "bond_angles_degrees": [95.8, 102.7, 104.5, 112.3, 119.7, 122.5], "iao_charge": 0.49, "iao_charge_in_the_clean_stack": -0.07}, {"atom": "Si168", "bonds_angstrom": {"O258": 1.656, "Si122": 2.332, "Si115": 2.388, "Si127": 2.438}, "bond_angles_degrees": [88.8, 91.8, 108.1, 113.5, 117.5, 125.2], "iao_charge": 0.36, "iao_charge_in_the_clean_stack": -0.21}], "new_bonds_angstrom": {"Si114–O258": 1.65, "Si168–O258": 1.66}, "broken_bonds_angstrom": {"Si114–Si168": 3.1}, "largest_move_of_a_host_atom_angstrom": {"within 5 Å": 0.38, "beyond": 0.13}, "included_correction_for_periodic_images_eV": 0.0, "near_atoms_angstrom": {"O258": [0.0, 0.0, 0.0], "Si114": [-1.49, -0.37, -0.6], "Si168": [0.68, 0.94, 1.18], "Si115": [2.67, 1.06, -0.13], "Si122": [0.52, -0.78, 2.75], "Si104": [-0.83, -2.29, -1.69], "Si102": [-2.08, 1.55, -1.71], "O255": [1.5, -1.89, 2.09], "Si127": [-0.55, 3.04, 1.27], "Si106": [2.89, -0.91, -1.46], "Si95": [1.06, -1.55, -2.85], "O221": [-0.92, -1.49, 2.94], "Si128": [-3.26, -0.75, 0.88], "Si105": [1.7, 2.73, -1.5], "Si94": [-0.13, 2.11, -2.88], "Si155": [1.7, -3.2, 1.15], "Si113": [-0.19, -3.9, -0.11]}}, "change of HSE06's formation energy in a cell of twice the area, eV": 0.0, "higher_forms_without_the_electronic_search": {"r²SCAN": [{"eV_higher": 0.27, "net_spin_moment_mu_B": 0, "new_bonds_angstrom": {"Si104–O258": 1.64, "Si114–O258": 1.64}, "broken_bonds_angstrom": {"Si104–Si114": 3.11}}]}}], "to_add_to_HSE06's_formation_energies_eV": {"with O from amorphous SiO₂ that is in equilibrium with the element Si": 4.29}, "charges_tried_and_not_held": {"HSE06": {"+1": "a hole lay in the stack's own filled states, wholly or in part"}, "r²SCAN": {"+1": "a hole lay in the stack's own filled states, wholly or in part"}}, "agreement_of_the_functionals": {"formation_energies_of_one_sign": "1 of 1"}, "run_times": ["r²SCAN relaxation in our DFT code, 10 runs (257 to 258 atoms): 65 to 380 s each on 16 vCPUs (AMD EPYC, AMD EPYC 9755, Intel Xeon, Intel Xeon 6975P-C).", "search of the defect's forms with the learned potential PET-MAD, 2 runs (258 atoms): 452 to 776 s each on 16 vCPUs (AMD EPYC).", "r²SCAN single point with a search for lower states in our DFT code, 2 runs (257 to 258 atoms): 113 to 281 s each on 16 vCPUs (AMD EPYC, Intel Xeon).", "r²SCAN rough single points on the proposed forms in our DFT code, 4 runs (258 atoms): 29 to 124 s each on 16 vCPUs (AMD EPYC 9755).", "relaxations with a learned potential, and not DFT, 2 runs (258 atoms): 6 to 12 s each on one shared H100.", "HSE06 relaxation in our DFT code (257 atoms): 22 s on one H200.", "HSE06 single point with a search for lower states in our DFT code (257 atoms): 37 s on one H200.", "HSE06 relaxation in our DFT code (258 atoms): 552 s on 16 vCPUs (Intel Xeon).", "HSE06 relaxation in our DFT code, 2 runs (258 to 515 atoms): 27 to 36 s each on one H100.", "HSE06 single point with a search for lower states in our DFT code (258 atoms): 34 s on one H100.", "HISS single point with a search for lower states in our DFT code (258 atoms): 49 s on one H100.", "HISS single point with a search for lower states in our DFT code (257 atoms): 46 s on one H200.", "TASK single point with a search for lower states in our DFT code (258 atoms): 12 s on one H100.", "TASK single point with a search for lower states in our DFT code (257 atoms): 122 s on 16 vCPUs (AMD EPYC).", "HSE06 relaxation in our DFT code (514 atoms): 777 s on 60 vCPUs (Intel Xeon)."]}